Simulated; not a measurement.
{"formula": "Sr2ZnAl3", "space_group": "Pmm2", "property": "relaxed structure and formation energy", "method": {"name": "r²SCAN", "program": "dft", "known_error": "On alloys and other crystals with few anions or none in our tests, it missed measured formation enthalpies by 0.05 eV per atom and volumes by 1.5% on average. Its competing phases and elements may have used any of our builds. Put on one zero, their energies agreed within 0.13 meV per atom in nine of ten, but about one magnetic run in fifty ended in another state."}, "notes": ["A learned potential took the relaxation's first steps, and DFT finished it. No distortion of lower symmetry was looked for, except any that an order of spins or orbitals brings, so the crystal may be unstable against one.", "The hull is built from a list of measured and predicted phases of these elements, in the same method. Most of those were relaxed by a learned potential and then loosely by DFT, which in a few left the potential's cell as it was.", "The states at the Fermi level are averaged over about 0.1 eV.", "A label such as Sr1 counts that element's sites, in the structure's order.", "The formation energy is relative to fcc Sr (ferromagnetic in r²SCAN, unlike the real metal; the moments lower that metal by about 8 meV per Sr atom), hcp Zn and fcc Al."], "caution": "Some of these results are doubtful; see the notes after them.", "structure": {"cell": {"a": 4.266, "b": 4.618, "c": 8.023}, "sites": [["Sr", "1a", 0, 0, 0], ["Sr", "1b", 0, 0.5, 0.4915], ["Zn", "1c", 0.5, 0, 0.3275], ["Al", "1c", 0.5, 0, 0.6577], ["Al", "1d", 0.5, 0.5, 0.1661], ["Al", "1d", 0.5, 0.5, 0.8296]], "relaxed_in": "r²SCAN", "before_relaxation": {"source": "a calculated one from the Alexandria database", "space_group": "Pmm2", "cell": {"a": 4.193, "b": 4.648, "c": 8.091}, "sites": [["Sr", "1a", 0, 0, 0], ["Sr", "1b", 0, 0.5, 0.4951], ["Zn", "1c", 0.5, 0, 0.3296], ["Al", "1c", 0.5, 0, 0.661], ["Al", "1d", 0.5, 0.5, 0.1665], ["Al", "1d", 0.5, 0.5, 0.832]]}}, "values": {"formation_energy_eV_per_atom": -0.25, "energy_above_hull_meV_per_atom": 54, "cohesive_energy_eV_per_atom": 2.89, "band_gap_eV": 0.0, "states_at_fermi_level_per_eV_per_atom": 0.46, "unenhanced_sommerfeld_coefficient_mJ_per_K2_per_mol_of_atoms": 1.08, "density_g_per_cm3": 3.38, "volume_Å3_per_atom": 26.34, "magnetic_order": "none", "dimensions_of_bonding": 3, "is_polar": true, "nearest_neighbours_Å": {"Zn–Al": 2.65, "Al–Al": 2.69, "Sr–Al": 3.37, "Sr–Zn": 3.38}, "neighbours": {"Sr1": "2 Zn at 3.38 Å and 10 Al (4 at 3.41, 4 at 3.43 and 2 at 3.48 Å)", "Sr2": "8 Al (2 at 3.37, 4 at 3.41 and 2 at 3.45 Å) and 4 Zn at 3.41 Å", "Zn": "3 Al at 2.65 Å and 6 Sr (2 at 3.38 and 4 at 3.41 Å)", "Al1": "1 Zn at 2.65 Å, 2 Al at 2.69 Å and 6 Sr (4 at 3.41 and 2 at 3.48 Å)", "Al2": "2 Zn at 2.65 Å, 1 Al at 2.70 Å and 6 Sr (2 at 3.37 and 4 at 3.41 Å)", "Al3": "3 Al (2 at 2.69 and 1 at 2.70 Å) and 6 Sr (4 at 3.43 and 2 at 3.45 Å)"}, "lowest_mixture_of_other_formulas": [{"formula": "SrZn2Al2", "space_group": "I4/mmm", "share_of_atoms": 0.417, "formation_energy_eV_per_atom": -0.329, "structure_is_by_analogy": true}, {"formula": "Sr4Al5", "space_group": "P6_3/mmc", "share_of_atoms": 0.3, "formation_energy_eV_per_atom": -0.282, "structure_is_by_analogy": true}, {"formula": "Sr7Al10", "space_group": "R-3m", "share_of_atoms": 0.283, "formation_energy_eV_per_atom": -0.29, "structure_is_by_analogy": true}], "energy_above_that_mixture_meV_per_atom": 54}, "notes_on_the_results": {"notes": ["Another structure of this formula, one from Alexandria in space group Cm, lies 40 meV per atom below the crystal. That structure has a formation energy of −0.291 eV per atom and 24.7 Å³ per atom, and is listed with 6 atoms in its primitive cell. On its own mesh of k-points, that structure's gap is zero in r²SCAN.", "No moments survive from a start with parallel spins."]}, "run_times": {"relaxation_and_ground_state": ["The learned potential PET-MAD, first guess at the structure, which DFT may not use (6 atoms): 11 s on 4 vCPUs (Intel Xeon).", "r²SCAN single point, 4 runs (6 atoms): from 15 s (192 k-points, spin-polarised, light settings) to 27 s (540 k-points) on 4 vCPUs (Intel Xeon), summing to 76 s.", "r²SCAN relaxation (6 atoms, 224 k-points, 10 steps): 43 s on 4 vCPUs (Intel Xeon).", "r²SCAN single point with band energies (6 atoms, 280 k-points, bands at 254 k-points): 5 s on 16 vCPUs (AMD EPYC).", "Together these used 10 vCPU-minutes."]}}